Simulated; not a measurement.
{"formula": "BiSb2Te3", "space_group": "P-3m1", "property": "Mössbauer parameters", "of": {"nucleus": "121Sb"}, "method": {"name": "r²SCAN+rVV10", "program": "dft", "known_error": "These runs use's own PAW data, which differ from the ground state's."}, "notes": ["The parameters are for atoms at rest. Velocities are for the γ ray of 37.13 keV. The coupling is eQVzz, for the ground level's tabulated quadrupole moment Q of −543 mb (Stone, IAEA, INDC(NDS)-0833, 2021). A site's number counts its element's sites in the structure's order.", "Spin–orbit coupling is left out, which can move the gradients at and beside Bi, Sb and Te. In our tests it moved some heavy elements' by next to nothing, and Bi's in Bi₂Se₃ by over half."], "caution": "The crystal's structure or ground state is in some doubt; see the notes after the results.", "structure": {"cell": {"a": 4.339, "c": 24.488}, "sites": [["Bi", "2d", "1/3", "2/3", 0.2088], ["Sb", "2c", 0, 0, 0.3725], ["Sb", "2d", "1/3", "2/3", 0.9691], ["Te", "2c", 0, 0, 0.1371], ["Te", "2d", "1/3", "2/3", 0.4403], ["Te", "2d", "1/3", "2/3", 0.7073]], "relaxed_in": "r²SCAN+rVV10", "starting_structure": "a calculated one from the Open Quantum Materials Database"}, "values": {"sites": {"Sb1": {"isomer_shift_mm_per_s": -6.22, "quadrupole_coupling_mm_per_s": null}, "Sb2": {"isomer_shift_mm_per_s": -2.98, "quadrupole_coupling_mm_per_s": 2.82, "Vzz_1e21_V_per_m2": -6.42, "asymmetry": 0, "Vzz_axis": "along c"}}, "mean_isomer_shift_mm_per_s": -4.6}, "ground_state": {"method": "r²SCAN+rVV10", "program": "dft", "energy_above_hull_meV_per_atom": 8, "magnetic_order": "none"}, "notes_on_the_results": {"notes": ["At Sb1 the calculation gives a quadrupole coupling eQVzz of −0.07 mm/s, from Vzz = +0.164 along c and η = 0 (a coarser mesh of k-points changes it by 0.16 mm/s), with Vzz in 10²¹ V/m². The mesh changes the quadrupole coupling by more than its size, so it isn't given as a value.", "By Löwdin's projections in the DFT code, Sb1's valence shell holds 1.93 s and 2.75 p electrons, of which the p orbital along the axis of Vzz holds 0.92 electrons, and the two across it 0.92 each on average; Sb2's valence shell holds 1.82 s and 3.15 p electrons, of which the p orbital along the axis of Vzz holds 1.12 electrons, and the two across it 1.02 each on average. These counts move charge from anions to cations, so they compare only between sites with like neighbours, and to about 0.03 electron. In our tests an imbalance of under 0.2 electron followed the gradient poorly. In a few test crystals an s electron was worth about −19 mm/s of shift, and a p electron +1.", "The isomer shift is against InSb, from the density at the nucleus by a straight line that is fitted to the measured shifts of 16 sites. How well it ranks similar crystals hasn't been tested.", "The remaining notes are on the crystal's structure and ground state.", "The ground state's bands, in r²SCAN+rVV10, touch or overlap only slightly, and that functional can close a real gap.", "Spin–orbit coupling takes the ground state's density of states at the Fermi level from 0.02 to 0.04 per eV per atom."]}, "run_times": {"this_property": ["r²SCAN+rVV10 single point with electric field gradients (12 atoms, 576 k-points): 1.9 min on 4 vCPUs (Intel Xeon).", "r²SCAN+rVV10 single point with electric field gradients on a coarser k-mesh as a check (12 atoms, 288 k-points): 49 s on 4 vCPUs (Intel Xeon).", "r²SCAN+rVV10 single point (12 atoms, 144 k-points): 36 s on 4 vCPUs (AMD EPYC).", "Together these used 13 vCPU-minutes."]}}